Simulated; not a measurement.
{"material": "amorphous SiO₂/largely crystalline HfO₂ with an oxide layer of 50% Ba and 50% Po", "family": "dipole layers between amorphous silica and largely crystalline hafnia", "design": {"dopant": "Ba", "codopant": "Po", "share": 50}, "added_cations_1e14_per_cm2": {"Ba": 3.63, "Po": 3.63}, "method": "Learned potentials made this structure. NEP89 quenched the two films, and PET-MAD relaxed them, and then, with every mass set to 25 u, melted the middle of the stack at 5000 K, held it at 3200 K for 4.5 ps, cooled it to 1400 K in 9 ps and then to 100 K, and relaxed it. r²SCAN at 500 eV (PAW, Γ point, dipole correction) then relaxed it for up to 12 steps, towards 0.12 eV/Å. Atoms tagged 0 stayed where the potentials put them, and those tagged 2 moved as one body. The undoped stacks' and crystalline oxides' values were calculated beforehand in the DFT code, with the same PAW files. A threshold shift is the vacuum step of a blank, which is the same stack with a layer of HfO₂, less this stack's.", "check_against_measurements": "This method missed its check: for six elements, differences between mean shifts were 0.32 V off, where 0.25 was allowed and predicting no change gives 0.44. That supports a large change's direction, and not its size. The other quantities are unchecked. No measured shift was compared for Ba. No measured shift was compared for Po.", "limits": "There is no silicon channel, gate metal or fixed charge, and the layer was put at the interface by hand. The potentials have no explicit long-range electrostatics. PET-MAD's energies favour large dipoles more than r²SCAN's do, so it probably exaggerates differences between layers. The slab's free faces can set its gap. The melt's height is fixed by an assumed volume for each oxide, which the added thickness mostly repeats.", "note": "This is one small glass. Its step scatters from glass to glass by 0.6 to 1.2 V, depending on the layer, so only the mean of many is a prediction. A state's shares are as the DFT code divides it among the atoms, and another division would give other shares.", "zero_of_the_shifts": "The blank only adds HfO₂ to HfO₂, which should shift nothing, yet its vacuum step lies 0.26 ± 0.05 V from that of the stack with no layer, for an unknown cause. So the zero of these shifts is unsure by about that much, and those from the blank were mostly more negative than the measured ones.", "threshold_shift_of_all_cells_V": {"mean": -1.152, "standard_error": 0.073, "cells": 127, "mean_from_the_stack_with_no_layer": -0.888}, "r2SCAN": {"vacuum_step_hafnia_less_silica_eV": 0.627, "slab_gap_eV": 2.892, "highest_filled_state_shares": {"O": 0.96, "Si": 0.0, "Hf": 0.04, "Po": 0.0, "Ba": 0.0}, "lowest_empty_state_shares": {"O": 0.45, "Si": 0.03, "Hf": 0.03, "Po": 0.48, "Ba": 0.01}, "threshold_shift_V": -1.603, "largest_force_left_eV_per_angstrom": 0.119, "dopants": {"Ba": {"effective_coordination_number": 6.09, "oxygen_bond_angstrom": 2.72, "share_of_its_oxygens_on_Si": 0.64, "share_of_its_oxygens_on_Hf": 0.41}, "Po": {"effective_coordination_number": 3.17, "oxygen_bond_angstrom": 2.03, "share_of_its_oxygens_on_Si": 0.5, "share_of_its_oxygens_on_Hf": 0.36}}, "Si_O_Si_bridges": 41, "oxygens_on_one_Si": 15, "O_O_bonds": 0}, "structure_from_the_learned_potentials": {"cell_angstrom": [10.5, 10.5, 30.0], "elements": "O O O O O O Si O Si Si Si O O O O O Si Si Si O O O O O O Si Si Si O O O Si O O O O Si O O O O Si O O O O Si Si O O Si Si O O Si O O O O O Si Si Si Si O O O Si O O O Si O O Hf O O Hf O Hf O O O Hf O Hf O O O O Hf O Hf Hf Hf Hf O O O O O O Hf O O O Hf O Hf O O O O Hf O O Hf Hf O O O Hf O O Hf O Hf O O O Hf Hf O O O Hf Hf O O O O Hf O O Po O Po O O Ba O O Ba O O O Ba Po Po O O Ba O O", "tags": "10111001101101000101001001100010000101111001000010001111001111100101010121112212222122111221211121121122211112112222121221122112211122122111222111111111111111111111", "positions_angstrom": [[8.034, 2.731, 9.968], [5.072, 6.774, 6.678], [7.404, 5.535, 9.818], [8.278, 4.269, 12.055], [1.753, 1.572, 14.846], [7.881, 7.636, 6.341], [1.552, 8.604, 6.683], [3.874, 6.66, 10.68], [2.949, 5.664, 9.81], [4.148, 9.952, 6.516], [9.33, 3.498, 16.163], [1.466, 6.439, 9.85], [2.979, 3.093, 6.585], [1.943, 2.636, 12.386], [3.766, 5.393, 8.408], [9.77, 1.144, 8.772], [4.413, 2.364, 6.817], [4.832, 7.247, 11.88], [8.202, 1.289, 9.176], [2.672, 4.179, 10.375], [1.189, 4.68, 8.167], [5.832, 3.13, 6.509], [3.822, 0.968, 13.208], [2.469, 7.542, 7.548], [9.342, 5.638, 5.62], [9.019, 8.858, 13.93], [4.747, 1.347, 11.88], [9.357, 4.074, 6.066], [6.7, 7.83, 8.532], [0.802, 9.751, 7.547], [9.175, 9.554, 12.368], [0.252, 5.694, 9.028], [4.373, 0.968, 5.968], [9.897, 6.681, 8.028], [2.63, 5.498, 6.085], [8.666, 7.917, 10.294], [3.447, 0.871, 8.97], [6.24, 0.995, 12.118], [0.155, 9.78, 10.112], [8.443, 4.681, 16.856], [8.905, 7.276, 13.883], [7.42, 2.819, 6.789], [1.883, 1.278, 8.786], [4.76, 5.065, 15.334], [0.444, 3.66, 5.978], [4.423, 2.023, 8.405], [1.805, 4.212, 6.71], [0.62, 0.262, 8.786], [7.489, 9.551, 14.305], [3.784, 10.035, 8.108], [9.432, 7.019, 6.487], [6.34, 7.835, 6.955], [4.12, 8.636, 12.348], [9.853, 4.834, 10.051], [7.244, 7.159, 9.928], [4.527, 2.986, 11.789], [8.34, 2.939, 5.38], [7.462, 1.465, 7.722], [5.003, 6.293, 13.167], [3.866, 0.704, 10.554], [3.08, 3.681, 11.85], [9.122, 9.406, 10.751], [3.669, 5.557, 14.163], [3.541, 6.37, 7.133], [8.438, 3.956, 7.464], [8.028, 10.485, 10.127], [2.795, 9.296, 5.81], [8.321, 4.31, 10.469], [5.598, 9.187, 6.391], [0.382, 3.513, 16.787], [0.24, 7.899, 5.944], [2.23, 1.312, 13.338], [7.725, 3.061, 22.601], [4.237, 4.876, 20.912], [0.068, 6.433, 20.483], [4.317, 6.642, 18.846], [7.724, 10.062, 22.602], [3.886, 1.307, 23.099], [9.085, 2.945, 19.028], [1.221, 6.556, 24.194], [7.768, 1.309, 24.559], [10.253, 6.558, 22.8], [10.252, 3.058, 22.802], [5.52, 3.044, 20.254], [2.515, 4.807, 24.57], [1.221, 3.056, 24.194], [1.115, 1.657, 19.806], [4.269, 8.252, 20.973], [9.467, 1.242, 21.091], [7.768, 4.808, 24.557], [6.475, 3.056, 24.188], [3.172, 8.365, 17.173], [9.138, 4.807, 23.086], [2.915, 5.023, 19.421], [7.779, 1.503, 18.223], [5.693, 10.03, 20.681], [0.075, 1.306, 24.614], [1.871, 6.87, 19.704], [2.452, 0.705, 17.381], [5.328, 1.306, 24.62], [6.753, 8.428, 20.296], [1.448, 0.032, 12.724], [1.221, 10.056, 24.194], [0.074, 4.808, 24.616], [2.474, 6.56, 22.613], [4.434, 10.056, 19.089], [10.342, 3.009, 20.547], [6.67, 4.732, 20.544], [3.116, 8.409, 19.278], [10.251, 10.056, 22.803], [2.312, 4.438, 14.729], [8.586, 2.07, 16.445], [4.999, 10.056, 22.807], [6.475, 6.555, 24.188], [2.516, 1.31, 24.571], [5.328, 8.305, 24.619], [2.964, 1.084, 19.342], [9.138, 1.307, 23.087], [1.207, 4.502, 20.247], [2.473, 3.061, 22.611], [7.726, 6.56, 22.601], [5.821, 6.619, 20.324], [9.341, 3.754, 14.572], [2.516, 8.309, 24.568], [3.887, 8.306, 23.097], [9.883, 8.35, 20.842], [8.041, 4.806, 18.914], [5.328, 4.806, 24.619], [7.767, 8.308, 24.556], [6.628, 1.201, 20.043], [4.138, 6.595, 16.648], [10.407, 10.214, 20.165], [0.074, 8.305, 24.616], [4.999, 3.056, 22.807], [9.3, 4.815, 20.983], [6.475, 10.055, 24.189], [9.139, 8.306, 23.086], [6.542, 3.199, 18.502], [4.235, 1.314, 21.003], [6.833, 6.364, 18.604], [5.0, 6.556, 22.805], [3.886, 4.806, 23.098], [2.473, 10.062, 22.612], [2.842, 5.125, 17.385], [2.316, 3.22, 16.294], [6.27, 7.505, 11.178], [5.828, 9.685, 15.47], [3.107, 6.896, 14.934], [3.732, 3.03, 19.094], [0.199, 5.414, 13.029], [9.019, 0.024, 18.798], [1.171, 7.712, 12.62], [7.224, 5.463, 14.398], [9.995, 9.496, 15.019], [0.535, 9.027, 17.836], [1.925, 9.832, 19.972], [8.465, 8.219, 17.668], [1.568, 9.643, 16.295], [2.177, 8.954, 11.57], [5.886, 7.771, 16.114], [9.564, 6.222, 18.865], [8.398, 1.711, 13.142], [3.034, 5.057, 12.681], [6.745, 10.484, 17.048]]}, "structure_after_r2SCAN": {"cell_angstrom": [10.5, 10.5, 30.0], "elements": "O O O O O O Si O Si Si Si O O O O O Si Si Si O O O O O O Si Si Si O O O Si O O O O Si O O O O Si O O O O Si Si O O Si Si O O Si O O O O O Si Si Si Si O O O Si O O O Si O O Hf O O Hf O Hf O O O Hf O Hf O O O O Hf O Hf Hf Hf Hf O O O O O O Hf O O O Hf O Hf O O O O Hf O O Hf Hf O O O Hf O O Hf O Hf O O O Hf Hf O O O Hf Hf O O O O Hf O O Po O Po O O Ba O O Ba O O O Ba Po Po O O Ba O O", "tags": "10111001101101000101001001100010000101111001000010001111001111100101010121112212222122111221211121121122211112112222121221122112211122122111222111111111111111111111", "positions_angstrom": [[8.024, 2.734, 9.933], [5.072, 6.774, 6.678], [7.384, 5.51, 9.782], [8.241, 4.26, 12.039], [1.504, 1.458, 14.635], [7.881, 7.636, 6.341], [1.552, 8.604, 6.683], [3.856, 6.652, 10.64], [2.943, 5.622, 9.804], [4.148, 9.952, 6.516], [9.237, 3.302, 16.057], [1.472, 6.414, 9.849], [2.979, 3.093, 6.585], [1.881, 2.5, 12.177], [3.766, 5.393, 8.408], [9.77, 1.144, 8.772], [4.413, 2.364, 6.817], [4.815, 7.188, 11.868], [8.202, 1.289, 9.176], [2.685, 4.094, 10.245], [1.189, 4.68, 8.167], [5.832, 3.13, 6.509], [3.734, 0.918, 13.186], [2.469, 7.542, 7.548], [9.342, 5.638, 5.62], [8.891, 8.73, 13.836], [4.712, 1.276, 11.892], [9.357, 4.074, 6.066], [6.7, 7.83, 8.532], [0.802, 9.751, 7.547], [9.11, 9.454, 12.298], [0.252, 5.694, 9.028], [4.373, 0.968, 5.968], [9.897, 6.681, 8.028], [2.63, 5.498, 6.085], [8.657, 7.877, 10.233], [3.447, 0.871, 8.97], [6.194, 0.919, 12.192], [0.132, 9.74, 10.065], [8.305, 4.46, 16.708], [8.877, 7.147, 13.838], [7.42, 2.819, 6.789], [1.883, 1.278, 8.786], [4.646, 4.883, 15.208], [0.444, 3.66, 5.978], [4.423, 2.023, 8.405], [1.805, 4.212, 6.71], [0.62, 0.262, 8.786], [7.317, 9.306, 14.145], [3.784, 10.035, 8.108], [9.432, 7.019, 6.487], [6.34, 7.835, 6.955], [4.083, 8.562, 12.361], [9.84, 4.827, 10.031], [7.227, 7.127, 9.919], [4.482, 2.908, 11.747], [8.34, 2.939, 5.38], [7.462, 1.465, 7.722], [4.943, 6.159, 13.086], [3.87, 0.645, 10.534], [3.019, 3.572, 11.729], [9.097, 9.367, 10.694], [3.561, 5.37, 14.038], [3.541, 6.37, 7.133], [8.438, 3.956, 7.464], [8.013, 10.458, 10.079], [2.795, 9.296, 5.81], [8.307, 4.297, 10.464], [5.598, 9.187, 6.391], [0.279, 3.274, 16.695], [0.24, 7.899, 5.944], [2.122, 1.21, 13.19], [7.475, 2.788, 22.345], [4.001, 4.616, 20.668], [-0.149, 6.178, 20.265], [4.096, 6.398, 18.652], [7.475, 9.789, 22.346], [3.637, 1.034, 22.843], [8.87, 2.694, 18.792], [0.971, 6.284, 23.938], [7.519, 1.036, 24.303], [10.003, 6.286, 22.544], [10.002, 2.785, 22.546], [5.282, 2.797, 20.019], [2.266, 4.534, 24.314], [0.972, 2.784, 23.938], [0.874, 1.404, 19.453], [4.078, 7.983, 20.748], [9.282, 0.968, 20.83], [7.518, 4.536, 24.301], [6.226, 2.783, 23.932], [2.902, 8.117, 16.99], [8.889, 4.535, 22.83], [2.677, 4.791, 19.206], [7.548, 1.294, 17.985], [5.492, 9.789, 20.462], [-0.175, 1.034, 24.358], [1.631, 6.633, 19.445], [2.286, 0.491, 17.1], [5.079, 1.033, 24.364], [6.528, 8.18, 20.021], [1.436, -0.093, 12.518], [0.972, 9.783, 23.938], [-0.175, 4.535, 24.36], [2.225, 6.287, 22.356], [4.227, 9.797, 18.856], [10.144, 2.73, 20.315], [6.439, 4.462, 20.369], [2.916, 8.163, 19.097], [10.001, 9.784, 22.547], [2.266, 4.173, 14.522], [8.445, 1.87, 16.193], [4.75, 9.784, 22.551], [6.226, 6.283, 23.932], [2.266, 1.037, 24.315], [5.078, 8.033, 24.363], [2.752, 0.834, 19.103], [8.889, 1.034, 22.831], [0.984, 4.258, 20.027], [2.224, 2.788, 22.355], [7.476, 6.288, 22.345], [5.601, 6.355, 20.155], [9.337, 3.624, 14.479], [2.266, 8.036, 24.312], [3.638, 8.034, 22.841], [9.669, 8.103, 20.564], [7.839, 4.554, 18.772], [5.079, 4.534, 24.363], [7.518, 8.035, 24.3], [6.402, 0.963, 19.797], [3.971, 6.398, 16.514], [10.187, 9.955, 19.854], [-0.176, 8.033, 24.36], [4.75, 2.784, 22.551], [9.068, 4.536, 20.715], [6.226, 9.783, 23.933], [8.889, 8.034, 22.83], [6.309, 2.978, 18.273], [4.013, 1.067, 20.742], [6.578, 6.067, 18.408], [4.75, 6.283, 22.549], [3.637, 4.534, 22.842], [2.224, 9.79, 22.356], [2.645, 4.89, 17.158], [2.184, 3.003, 16.129], [6.254, 7.474, 11.164], [5.629, 9.461, 15.226], [2.947, 6.689, 14.776], [3.492, 2.79, 18.826], [0.153, 5.322, 13.055], [8.705, -0.213, 18.572], [1.138, 7.638, 12.544], [7.147, 5.304, 14.364], [9.827, 9.511, 14.868], [0.239, 8.921, 17.661], [1.724, 9.598, 19.735], [8.122, 7.986, 17.604], [1.328, 9.429, 16.14], [2.173, 8.81, 11.487], [5.698, 7.601, 15.975], [9.327, 6.003, 18.66], [8.414, 1.5, 13.361], [2.953, 4.971, 12.517], [6.468, 10.369, 16.752]]}, "run_times": ["melt and quench of 2 cells with the learned potential PET-MAD, 64 runs (164 atoms): 2,503 to 6,316 s each on 4 vCPUs (AMD EPYC, Intel Xeon).", "r²SCAN relaxation, 127 runs (164 atoms): 469 to 2,619 s each on 16 vCPUs (AMD EPYC, Intel Xeon).", "HSE06 single point, 4 runs (164 atoms): 750 to 1,124 s each on 16 vCPUs (AMD EPYC, Intel Xeon)."]}